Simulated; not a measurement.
{"formula": "TbNiSb", "space_group": "F-43m", "property": "elastic stiffness", "method": {"name": "r²SCAN, from the stresses under strains of about 1% with the atoms relaxed, at 0 K", "program": "our DFT code", "known_error": "In our tests of r²SCAN on semiconductors and insulators without moments, the bulk modulus was typically 6% from the measured one (167 crystals), and the shear modulus 4%, mostly too high (57)."}, "notes": ["The constants are the independent ones, in Voigt's notation.", "The first three moduli are a polycrystal's, as Hill's means of Reuss's and Voigt's bounds, and they give the sound speeds and the Debye temperature. The hydrostatic bulk modulus is a single crystal's, in the limit of zero pressure. The minimum conductivity is Cahill's estimate of what vibrations alone would carry in the same solid fully disordered, at high temperature, and isn't the crystal's.", "An elastically stable crystal can still have unstable vibrations.", "With 4f held in the core, any softening from those electrons' order or their response to a strain is left out. In our tests on 19 such crystals of trivalent lanthanides, eight of them elements, the bulk modulus was typically 4% from the measured one.", "The values leave out spin–orbit coupling.", "The remaining notes are on the crystal's structure and ground state.", "Tb is calculated as trivalent, with its 4f electrons held in the core, so their moment and levels are left out. Its PAW file is pslibrary's, regenerated with an added f projector that was set by agreement with VASP.", "The ground state's values with spin–orbit coupling are our DFT code's without it, plus the changes that VASP finds in r²SCAN, since our DFT code can't add it with our PAW files that hold 4f electrons in the core."], "caution": "The crystal's structure or ground state is in some doubt; see the notes after the results.", "structure": {"cell": {"a": 6.333}, "sites": [["Tb", "4a", 0, 0, 0], ["Ni", "4c", 0.25, 0.25, 0.25], ["Sb", "4b", 0.5, 0.5, 0.5]], "relaxed_in": "r²SCAN", "starting_structure": "a measured one from the Crystallography Open Database"}, "values": {"bulk_modulus_GPa": 99.4, "shear_modulus_GPa": 61.6, "young_modulus_GPa": 153, "poisson_ratio": 0.24, "elastically_stable": true, "elastic_constants_GPa": {"C11": 209, "C12": 44.6, "C44": 50.6}, "density_g_per_cm3": 8.88, "hydrostatic_bulk_modulus_GPa": 99.4, "bulk_modulus_bounds_GPa": [99.4, 99.4], "shear_modulus_bounds_GPa": [59.8, 63.3], "universal_anisotropy_index": 0.29, "bulk_over_shear_modulus": 1.61, "young_moduli_along_x_y_z_GPa": [193, 193, 193], "linear_compressibilities_along_x_y_z_per_TPa": [3.35, 3.35, 3.35], "longitudinal_sound_speed_km_per_s": 4.52, "transverse_sound_speed_km_per_s": 2.63, "mean_sound_speed_km_per_s": 2.92, "debye_temperature_K": 314, "minimum_lattice_thermal_conductivity_W_per_m_K": 0.71}, "ground_state": {"method": "r²SCAN", "program": "our DFT code", "energy_above_hull_meV_per_atom": 0, "magnetic_order_without_4f_moments": "none"}, "notes_on_the_results": {"notes": ["The remaining notes are on the crystal's structure and ground state.", "Learned potentials relaxed some other structures of this formula and put them higher, and DFT didn't calculate them, so one may still be lower.", "Without spin–orbit coupling, a narrow gap in r²SCAN of a compound of Sb, Te, Hg or Tl can be too wide as well as too narrow."]}, "run_times": {"this_property": ["Our DFT code, r²SCAN relaxation in a fixed cell for the elastic constants, 2 runs (3 atoms, 17×17×17 k-mesh, 5 steps): 66 to 82 s each on 16 vCPUs (AMD EPYC)."]}}